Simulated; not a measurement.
{"material": "amorphous SiO₂/largely crystalline HfO₂ with an oxide layer of 75% Ho and 25% Ti", "family": "dipole layers between amorphous silica and largely crystalline hafnia", "design": {"dopant": "Ti", "codopant": "Ho", "share": 75}, "added_cations_1e14_per_cm2": {"Ho": 5.44, "Ti": 1.81}, "method": "Learned potentials made this structure. NEP89 quenched the two films, and PET-MAD relaxed them, and then, with every mass set to 25 u, melted the middle of the stack at 5000 K, held it at 3200 K for 4.5 ps, cooled it to 1400 K in 9 ps and then to 100 K, and relaxed it. r²SCAN in our DFT code at 500 eV (PAW, Γ point, dipole correction) then relaxed it for up to 12 steps, towards 0.12 eV/Å. Atoms tagged 0 stayed where the potentials put them, and those tagged 2 moved as one body. The undoped stacks' and crystalline oxides' values were calculated beforehand in our DFT code, with the same PAW files. A threshold shift is the vacuum step of a blank, which is the same stack with a layer of HfO₂, less this stack's. The learned potential is poor for open 4f shells, so it melted Y in place of Ho, and only the DFT relaxation tells the two apart. There Ho is trivalent, with its 4f electrons held in the core, so their levels are left out of the gap.", "check_against_measurements": "This method missed its check: for six elements, differences between mean shifts were 0.32 V off, where 0.25 was allowed and predicting no change gives 0.44. That supports a large change's direction, and not its size. The other quantities are unchecked. No measured shift was compared for Ho. Measured with Ti alone, in other stacks: about +0.25 V for 1 nm of its oxide (Maeng et al., Applied Physics Letters 96, 082905, 2010).", "limits": "There is no silicon channel, gate metal or fixed charge, and the layer was put at the interface by hand. The potentials have no explicit long-range electrostatics. PET-MAD's energies favour large dipoles more than r²SCAN's do, so it probably exaggerates differences between layers. The slab's free faces can set its gap. The melt's height is fixed by an assumed volume for each oxide, which the added thickness mostly repeats.", "note": "This is one small glass. Its step scatters from glass to glass by 0.6 to 1.2 V, depending on the layer, so only the mean of many is a prediction. A state's shares are as our DFT code divides it among the atoms, and another division would give other shares.", "caution": "Some of these results are doubtful; see the notes after them.", "zero_of_the_shifts": "The blank only adds HfO₂ to HfO₂, which should shift nothing, yet its vacuum step lies 0.26 ± 0.05 V from that of the stack with no layer, for an unknown cause. So the zero of these shifts is unsure by about that much, and those from the blank were mostly more negative than the measured ones. This layer's mean shift is negative from the blank and positive from the stack with no layer, so the calculation doesn't show which way it moves a threshold.", "threshold_shift_of_all_cells_V": {"mean": -0.199, "standard_error": 0.074, "cells": 127, "mean_from_the_stack_with_no_layer": 0.061}, "r2SCAN": {"vacuum_step_hafnia_less_silica_eV": -2.157, "slab_gap_eV": 2.661, "highest_filled_state_shares": {"Si": 0.02, "O": 0.96, "Hf": 0.02, "Ho": 0.01, "Ti": 0.0}, "lowest_empty_state_shares": {"Si": 0.0, "O": 0.2, "Hf": 0.04, "Ho": 0.0, "Ti": 0.76}, "threshold_shift_V": -0.245, "largest_force_left_eV_per_angstrom": 0.067, "dopants": {"Ho": {"effective_coordination_number": 5.06, "oxygen_bond_angstrom": 2.237, "share_of_its_oxygens_on_Si": 0.22, "share_of_its_oxygens_on_Hf": 0.78}, "Ti": {"effective_coordination_number": 5.33, "oxygen_bond_angstrom": 1.952, "share_of_its_oxygens_on_Si": 0.0, "share_of_its_oxygens_on_Hf": 0.92}}, "Si_O_Si_bridges": 45, "oxygens_on_one_Si": 7, "O_O_bonds": 0}, "structure_from_the_learned_potentials": {"cell_angstrom": [10.5, 10.5, 29.0], "elements": "Si O O O O O Si Si Si O O Si O O O O Si O Si O O Si Si O O O Si O O Si O O Si Si O Si O Si O O Si Si Si O O O O O Si O O O O O O O O O Si O O O Si O Si O Si O O O Si O Hf Hf Hf O O O O O O O O O O O O Hf Hf Hf O O Hf Hf Hf O Hf Hf O Hf Hf O O O O O Hf O O O Hf Hf O Hf O O O Hf O Hf O O O O O O O O Hf O O O O O O Hf Hf Hf O Hf O O O O O O Ho O O O O Ti O Ho Ho Ho O O Ti O O O Ho O Ho", "tags": "111000101110100101011000000101000111100011001001010100101011011010010101222211222112211111121122212121211122111121112212211112222212212122211122111111111111111111111", "positions_angstrom": [[10.11, 6.716, 11.467], [9.025, 5.412, 9.933], [5.299, 9.536, 10.306], [1.648, 9.165, 5.655], [3.771, 7.743, 5.277], [7.476, 1.032, 5.918], [2.119, 2.762, 13.601], [8.667, 5.42, 8.331], [7.84, 4.879, 11.041], [0.774, 10.201, 13.198], [7.298, 3.775, 9.82], [5.131, 8.196, 6.064], [9.468, 9.029, 14.631], [7.151, 5.95, 8.211], [3.136, 3.356, 7.22], [8.914, 9.615, 12.095], [9.757, 3.975, 6.309], [5.22, 3.274, 11.344], [4.71, 3.02, 7.192], [2.864, 1.234, 13.511], [1.986, 4.192, 9.491], [0.182, 9.459, 6.271], [2.316, 7.725, 5.973], [6.136, 0.165, 7.94], [9.752, 8.157, 5.934], [8.655, 4.036, 7.497], [6.038, 0.501, 6.38], [3.001, 9.736, 11.701], [9.465, 2.635, 5.503], [2.116, 4.681, 11.052], [4.958, 1.707, 6.254], [1.26, 6.576, 5.554], [10.224, 6.617, 6.118], [4.139, 8.713, 11.072], [5.424, 4.879, 13.401], [6.078, 2.778, 10.028], [0.674, 2.552, 14.215], [5.891, 5.716, 7.222], [1.317, 1.88, 8.522], [0.708, 3.971, 7.026], [6.44, 10.362, 9.506], [5.104, 4.864, 11.792], [0.189, 0.71, 8.68], [9.818, 6.382, 7.69], [9.855, 7.931, 10.358], [0.458, 9.828, 7.847], [9.933, 0.17, 5.555], [6.568, 1.262, 10.301], [9.016, 1.282, 6.271], [2.014, 3.448, 12.124], [6.062, 6.858, 6.048], [10.261, 0.153, 10.136], [9.345, 1.273, 7.892], [4.539, 5.926, 8.114], [3.523, 7.734, 9.925], [2.402, 7.455, 7.583], [7.938, 3.708, 12.181], [9.585, 5.311, 5.38], [2.405, 10.19, 13.137], [3.6, 5.319, 11.353], [4.741, 8.423, 7.635], [2.742, 9.198, 14.405], [10.056, 9.117, 13.138], [5.104, 2.772, 8.736], [9.214, 9.423, 10.489], [5.697, 9.625, 5.558], [1.774, 3.389, 8.091], [0.918, 5.762, 11.252], [5.662, 4.224, 6.622], [8.026, 2.242, 18.059], [3.788, 7.325, 8.39], [7.852, 9.559, 9.64], [4.43, 4.602, 23.283], [7.93, 9.855, 23.301], [6.18, 1.938, 22.186], [7.93, 0.823, 21.909], [8.295, 10.21, 18.958], [8.09, 4.99, 17.971], [6.182, 8.56, 23.671], [4.431, 3.349, 21.698], [7.934, 8.604, 21.716], [6.676, 7.921, 14.601], [8.154, 1.453, 14.416], [6.178, 5.75, 23.716], [6.177, 0.504, 23.722], [6.086, 4.628, 19.478], [4.655, 7.325, 17.991], [9.611, 6.299, 18.057], [4.514, 8.418, 19.629], [4.704, 8.114, 14.293], [6.251, 7.319, 20.126], [4.43, 0.822, 21.901], [7.187, 3.052, 13.85], [0.911, 3.783, 19.516], [4.43, 9.856, 23.298], [0.93, 0.823, 21.902], [0.93, 4.604, 23.289], [7.995, 3.688, 19.588], [4.432, 8.602, 21.715], [6.481, 0.874, 18.511], [7.928, 4.602, 23.287], [9.726, 7.746, 19.8], [2.68, 0.506, 23.719], [6.387, 5.626, 15.958], [3.147, 9.846, 19.201], [5.612, 2.82, 15.144], [2.682, 7.192, 22.196], [9.676, 3.31, 23.662], [9.656, 2.272, 20.112], [2.396, 0.461, 16.713], [4.386, 3.452, 19.415], [1.124, 8.634, 19.572], [9.683, 8.563, 23.672], [6.239, 5.957, 17.893], [0.801, 5.201, 17.936], [2.786, 4.668, 19.501], [7.931, 6.078, 21.903], [9.679, 1.941, 22.19], [0.706, 2.468, 17.957], [9.682, 7.193, 22.197], [2.682, 5.751, 23.716], [2.6, 2.169, 19.983], [0.813, 0.018, 19.113], [9.875, 0.442, 16.546], [2.676, 7.393, 20.019], [2.681, 3.311, 23.654], [0.925, 3.35, 21.705], [9.681, 0.506, 23.723], [2.68, 1.939, 22.185], [7.93, 3.35, 21.701], [5.235, 10.075, 14.385], [9.68, 5.751, 23.717], [0.932, 6.075, 21.902], [6.025, 9.732, 19.556], [0.93, 8.601, 21.715], [9.744, 1.056, 18.47], [0.93, 9.857, 23.297], [6.181, 7.193, 22.195], [6.179, 3.308, 23.656], [4.652, 4.696, 15.299], [6.188, 2.194, 20.054], [9.684, 4.829, 19.866], [4.431, 6.075, 21.898], [2.68, 8.563, 23.669], [6.36, 5.68, 11.157], [4.626, 7.869, 12.358], [8.2, 6.317, 14.607], [4.367, 1.756, 18.122], [3.763, 6.559, 15.372], [6.174, 0.282, 16.692], [9.577, 6.683, 16.167], [7.71, 8.544, 19.615], [1.187, 8.0, 17.669], [9.758, 2.535, 15.663], [7.401, 9.985, 15.073], [4.32, 1.127, 15.6], [4.435, 4.598, 17.444], [7.698, 7.575, 18.094], [2.57, 0.923, 18.481], [3.067, 3.508, 14.692], [8.761, 6.06, 12.171], [0.125, 7.652, 12.76], [0.872, 9.42, 15.949], [8.424, 4.106, 14.906], [2.756, 6.146, 17.721]]}, "structure_after_r2SCAN": {"cell_angstrom": [10.5, 10.5, 29.0], "elements": "Si O O O O O Si Si Si O O Si O O O O Si O Si O O Si Si O O O Si O O Si O O Si Si O Si O Si O O Si Si Si O O O O O Si O O O O O O O O O Si O O O Si O Si O Si O O O Si O Hf Hf Hf O O O O O O O O O O O O Hf Hf Hf O O Hf Hf Hf O Hf Hf O Hf Hf O O O O O Hf O O O Hf Hf O Hf O O O Hf O Hf O O O O O O O O Hf O O O O O O Hf Hf Hf O Hf O O O O O O Ho O O O O Ti O Ho Ho Ho O O Ti O O O Ho O Ho", "tags": "111000101110100101011000000101000111100011001001010100101011011010010101222211222112211111121122212121211122111121112212211112222212212122211122111111111111111111111", "positions_angstrom": [[10.147, 6.743, 11.456], [9.074, 5.414, 9.909], [5.321, 9.552, 10.297], [1.648, 9.165, 5.655], [3.771, 7.743, 5.277], [7.476, 1.032, 5.918], [2.122, 2.82, 13.55], [8.667, 5.42, 8.331], [7.886, 4.899, 10.974], [0.784, 10.238, 13.141], [7.308, 3.804, 9.746], [5.131, 8.196, 6.064], [9.485, 9.108, 14.598], [7.151, 5.95, 8.211], [3.136, 3.356, 7.22], [8.902, 9.608, 12.073], [9.757, 3.975, 6.309], [5.347, 3.274, 11.378], [4.71, 3.02, 7.192], [2.861, 1.285, 13.466], [1.983, 4.226, 9.462], [0.182, 9.459, 6.271], [2.316, 7.725, 5.973], [6.136, 0.165, 7.94], [9.752, 8.157, 5.934], [8.655, 4.036, 7.497], [6.038, 0.501, 6.38], [3.018, 9.788, 11.64], [9.465, 2.635, 5.503], [2.135, 4.7, 11.012], [4.958, 1.707, 6.254], [1.26, 6.576, 5.554], [10.224, 6.617, 6.118], [4.14, 8.74, 11.03], [5.483, 4.93, 13.327], [6.127, 2.779, 9.987], [0.665, 2.65, 14.141], [5.891, 5.716, 7.222], [1.317, 1.88, 8.522], [0.708, 3.971, 7.026], [6.465, 10.362, 9.49], [5.149, 4.9, 11.725], [0.189, 0.71, 8.68], [9.818, 6.382, 7.69], [9.885, 7.942, 10.338], [0.458, 9.828, 7.847], [9.933, 0.17, 5.555], [6.619, 1.268, 10.281], [9.016, 1.282, 6.271], [2.039, 3.45, 12.049], [6.062, 6.858, 6.048], [10.265, 0.156, 10.138], [9.345, 1.273, 7.892], [4.539, 5.926, 8.114], [3.506, 7.754, 9.913], [2.402, 7.455, 7.583], [8.066, 3.696, 12.043], [9.585, 5.311, 5.38], [2.419, 10.244, 13.069], [3.643, 5.302, 11.279], [4.741, 8.423, 7.635], [2.755, 9.231, 14.316], [10.066, 9.144, 13.106], [5.104, 2.772, 8.736], [9.224, 9.422, 10.466], [5.697, 9.625, 5.558], [1.774, 3.389, 8.091], [0.961, 5.794, 11.253], [5.662, 4.224, 6.622], [8.214, 2.4, 17.753], [3.788, 7.325, 8.39], [7.866, 9.543, 9.612], [4.592, 4.744, 23.046], [8.093, 9.996, 23.064], [6.342, 2.079, 21.95], [8.092, 0.964, 21.672], [8.458, 10.38, 18.731], [8.219, 5.153, 17.79], [6.344, 8.702, 23.434], [4.594, 3.491, 21.461], [8.096, 8.745, 21.479], [6.679, 7.95, 14.431], [8.049, 1.482, 14.137], [6.34, 5.891, 23.479], [6.339, 0.645, 23.486], [6.229, 4.764, 19.294], [4.785, 7.495, 17.774], [9.806, 6.413, 17.821], [4.643, 8.614, 19.392], [4.7, 8.136, 14.213], [6.41, 7.471, 19.874], [4.592, 0.963, 21.664], [7.029, 3.065, 13.564], [1.093, 3.91, 19.327], [4.592, 9.998, 23.061], [1.092, 0.965, 21.665], [1.092, 4.745, 23.052], [8.151, 3.83, 19.348], [4.595, 8.743, 21.478], [6.664, 1.007, 18.252], [8.091, 4.743, 23.05], [9.852, 7.874, 19.615], [2.842, 0.648, 23.482], [6.416, 5.736, 15.847], [3.206, 9.962, 19.014], [5.602, 2.871, 15.039], [2.844, 7.334, 21.959], [9.839, 3.452, 23.425], [9.797, 2.422, 19.866], [2.504, 0.493, 16.535], [4.528, 3.565, 19.191], [1.272, 8.753, 19.364], [9.845, 8.704, 23.435], [6.389, 6.14, 17.768], [0.963, 5.26, 17.718], [2.933, 4.809, 19.356], [8.093, 6.219, 21.666], [9.842, 2.082, 21.954], [1.086, 2.465, 17.87], [9.844, 7.335, 21.96], [2.844, 5.892, 23.479], [2.813, 2.297, 19.815], [0.893, 0.108, 18.93], [10.028, 0.612, 16.325], [2.836, 7.505, 19.776], [2.844, 3.452, 23.417], [1.088, 3.492, 21.468], [9.844, 0.647, 23.486], [2.842, 2.081, 21.948], [8.092, 3.492, 21.464], [5.222, 10.106, 14.221], [9.842, 5.892, 23.48], [1.094, 6.216, 21.665], [6.186, 9.883, 19.303], [1.093, 8.742, 21.478], [9.919, 1.208, 18.23], [1.092, 9.998, 23.06], [6.343, 7.334, 21.958], [6.341, 3.45, 23.419], [4.686, 4.74, 15.238], [6.359, 2.319, 19.793], [9.846, 4.964, 19.639], [4.594, 6.217, 21.661], [2.842, 8.704, 23.432], [6.403, 5.703, 11.086], [4.608, 7.858, 12.296], [8.168, 6.308, 14.464], [4.47, 1.848, 17.885], [3.765, 6.598, 15.301], [6.3, 0.343, 16.469], [9.648, 6.627, 15.922], [7.884, 8.697, 19.38], [1.194, 8.044, 17.476], [9.535, 2.555, 15.347], [7.372, 9.997, 14.795], [4.393, 1.16, 15.482], [4.509, 4.692, 17.33], [7.871, 7.743, 17.85], [2.631, 1.097, 18.263], [3.09, 3.6, 14.584], [8.782, 6.094, 12.134], [0.154, 7.688, 12.743], [0.943, 9.527, 15.8], [8.213, 4.118, 14.676], [2.888, 6.275, 17.585]]}, "notes_on_the_results": {"known_limit": "Where our DFT code holds a lanthanide's 4f shell in the core, it uses pslibrary's PAW files with an added f projector. That projector was set by agreement with VASP, so a repeat in VASP isn't wholly independent. "}, "run_times": ["melt and quench of 2 cells with the learned potential PET-MAD, 64 runs (165 atoms): 2,099 to 6,058 s each on 4 vCPUs (AMD EPYC, Intel Xeon).", "r²SCAN relaxation in our DFT code, 128 runs (165 atoms): 140 to 911 s each on 16 vCPUs (AMD EPYC, Intel Xeon).", "HSE06 single point in our DFT code, 4 runs (165 atoms): 481 to 736 s each on 16 vCPUs (AMD EPYC)."]}